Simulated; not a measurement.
{"formula": "LaAg6Ga2", "space_group": "P4/mmm", "property": "relaxed structure and formation energy", "method": {"name": "r²SCAN", "program": "dft", "known_error": "On alloys and other crystals with few anions or none in our tests, it missed measured formation enthalpies by 0.05 eV per atom and volumes by 1.5% on average. Its competing phases and elements may have used any of our builds. Put on one zero, their energies agreed within 0.13 meV per atom in nine of ten, but about one magnetic run in fifty ended in another state."}, "notes": ["A learned potential took the relaxation's first steps, and DFT finished it. No distortion of lower symmetry was looked for, except any that an order of spins or orbitals brings, so the crystal may be unstable against one.", "The hull is built from a list of measured and predicted phases of these elements, in the same method. Most of those were relaxed by a learned potential and then loosely by DFT, which in a few left the potential's cell as it was.", "In our tests the cohesive energies of 22 transition metals missed by 0.4 eV per atom on average, and a compound carries its elements' errors in proportion.", "The states at the Fermi level are averaged over about 0.1 eV.", "A label such as Ag1 counts that element's sites, in the structure's order.", "The formation energy is relative to double hcp La, fcc Ag and α-Ga.", "Our list of phases has no other structure of this formula, so none was compared."], "values": {"formation_energy_eV_per_atom": -0.236, "energy_above_hull_meV_per_atom": 37, "cohesive_energy_eV_per_atom": 3.22, "band_gap_eV": 0.0, "states_at_fermi_level_per_eV_per_atom": 0.4, "unenhanced_sommerfeld_coefficient_mJ_per_K2_per_mol_of_atoms": 0.93, "density_g_per_cm3": 8.79, "volume_Å3_per_atom": 19.43, "magnetic_order": "none", "dimensions_of_bonding": 3, "is_polar": false, "nearest_neighbours_Å": {"Ga–Ga": 2.46, "Ag–Ga": 2.63, "Ag–Ag": 2.86, "La–Ga": 3.36}, "neighbours": {"La": "8 Ga at 3.36 Å and 8 Ag at 3.45 Å", "Ag1": "12 Ag (8 at 2.86 and 4 at 3.13 Å) [cuboctahedron]", "Ag2": "12 Ag (8 at 2.86 and 4 at 3.13 Å) and 2 Ga at 3.24 Å", "Ag3": "2 Ga at 2.63 Å, 8 Ag (4 at 2.86 and 4 at 3.13 Å) and 2 La at 3.45 Å", "Ga": "1 Ga at 2.46 Å, 5 Ag (4 at 2.63 and 1 at 3.24 Å) and 4 La at 3.36 Å"}, "lowest_mixture_of_other_formulas": [{"formula": "Ag", "share_of_atoms": 0.667}, {"formula": "LaGa2", "space_group": "P6/mmm", "share_of_atoms": 0.333, "formation_energy_eV_per_atom": -0.819, "structure_is_from": "the Materials Project"}], "energy_above_that_mixture_meV_per_atom": 37}, "structure": {"cell": {"a": 4.423, "c": 8.941}, "sites": [["La", "1a", 0, 0, 0], ["Ag", "1b", 0, 0, 0.5], ["Ag", "1d", 0.5, 0.5, 0.5], ["Ag", "4i", 0, 0.5, 0.2968], ["Ga", "2h", 0.5, 0.5, 0.1377]], "relaxed_in": "r²SCAN", "before_relaxation": {"source": "a calculated one from the Alexandria database", "space_group": "P4/mmm", "cell": {"a": 4.362, "c": 9.416}, "sites": [["La", "1a", 0, 0, 0], ["Ag", "1b", 0, 0, 0.5], ["Ag", "1d", 0.5, 0.5, 0.5], ["Ag", "4i", 0, 0.5, 0.2926], ["Ga", "2h", 0.5, 0.5, 0.1321]]}}, "notes_on_the_results": {"notes": ["No lower state came from starting with parallel spins."]}, "run_times": {"relaxation_and_ground_state": ["The learned potential PET-MAD, first guess at the structure, which DFT may not use (9 atoms): 16 s on 4 vCPUs (AMD EPYC).", "r²SCAN single point, 5 runs (9 atoms): from 9 s (192 k-points, light settings) to 21 s (64 k-points, spin-polarised) on 4 vCPUs (AMD EPYC), summing to 72 s.", "r²SCAN relaxation (9 atoms, 216 k-points, 6 steps): 29 s on 4 vCPUs (AMD EPYC).", "r²SCAN single point with band energies (9 atoms, 294 k-points, bands at 126 k-points): 9 s on 16 vCPUs (AMD EPYC).", "Together these used 10 vCPU-minutes."]}}